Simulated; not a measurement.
{"formula": "Ru2HfSn", "space_group": "Fm-3m", "property": "relaxed structure and formation energy", "method": {"name": "r²SCAN", "program": "dft", "known_error": "On alloys and other crystals with few anions or none in our tests, it missed measured formation enthalpies by 0.05 eV per atom and volumes by 1.5% on average. Its competing phases and elements may have used one too. Put on one zero, their energies agreed within 0.13 meV per atom in nine of ten, but about one magnetic run in fifty ended in another state."}, "notes": ["A learned potential took the relaxation's first steps, and DFT finished it. No distortion of lower symmetry was looked for, except any that an order of spins or orbitals brings, so the crystal may be unstable against one.", "The values with spin–orbit coupling rest on a further run, with no atom moved. All the others leave it out.", "The hull is built from a list of measured and predicted phases of these elements, in the same method. Most of those were relaxed by a learned potential and then loosely by DFT, which in a few left the potential's cell as it was.", "In our tests the cohesive energies of 22 transition metals missed by 0.4 eV per atom on average, and a compound carries its elements' errors in proportion.", "The formation energy is relative to hcp Ru, hcp Hf and grey Sn.", "Our list of phases has no other structure of this formula, so none was compared.", "The relaxed crystal is itself among the listed phases, one from the Materials Project.", "r²SCAN puts grey tin, the reference for Sn, about 0.1 eV per atom too far below white tin, the metal (against the real difference in Mehl et al., arXiv:2010.07168). So a metal's formation energy can be about 0.1 eV too high for each Sn atom, as our fit to measured intermetallics also finds, with a wide scatter. That changes its energy above the hull only where elemental Sn is a competing phase."], "caution": "Some of these results are doubtful; see the notes after them.", "values": {"formation_energy_eV_per_atom": -0.683, "energy_above_hull_meV_per_atom": 0, "cohesive_energy_eV_per_atom": 6.24, "band_gap_eV": 0.0, "states_at_fermi_level_per_eV_per_atom": 0.03, "unenhanced_sommerfeld_coefficient_mJ_per_K2_per_mol_of_atoms": 0.08, "density_g_per_cm3": 12.63, "volume_Å3_per_atom": 16.41, "magnetic_order": "none", "formation_energy_with_spin_orbit_eV_per_atom": -0.685, "band_gap_with_spin_orbit_eV": 0.0, "states_at_fermi_level_with_spin_orbit_per_eV_per_atom": 0.03, "dimensions_of_bonding": 3, "is_polar": false, "nearest_neighbours_Å": {"Ru–Hf": 2.77, "Ru–Sn": 2.77}, "neighbours": {"Ru": "4 Sn at 2.77 Å, 4 Hf at 2.77 Å and 6 Ru at 3.20 Å", "Hf": "8 Ru at 2.77 Å and 6 Sn at 3.20 Å", "Sn": "8 Ru at 2.77 Å and 6 Hf at 3.20 Å"}, "lowest_mixture_of_other_formulas": [{"formula": "Hf5Ru6Sn", "space_group": "Immm", "share_of_atoms": 0.6, "formation_energy_eV_per_atom": -0.8, "structure_is_by_analogy": true}, {"formula": "Ru2Sn3", "space_group": "P-4c2", "share_of_atoms": 0.333, "formation_energy_eV_per_atom": -0.151, "structure_is_from": "the Materials Project"}, {"formula": "Ru", "share_of_atoms": 0.067}], "energy_above_that_mixture_meV_per_atom": -153}, "structure": {"cell": {"a": 6.403}, "sites": [["Ru", "8c", 0.25, 0.25, 0.25], ["Hf", "4a", 0, 0, 0], ["Sn", "4b", 0.5, 0.5, 0.5]], "relaxed_in": "r²SCAN", "before_relaxation": {"source": "a calculated one from the Open Quantum Materials Database", "space_group": "Fm-3m", "cell": {"a": 6.441}, "sites": [["Ru", "8c", 0.25, 0.25, 0.25], ["Hf", "4a", 0, 0, 0], ["Sn", "4b", 0.5, 0.5, 0.5]]}}, "notes_on_the_results": {"notes": ["The states at the Fermi level are averaged over about 0.1 eV. Its bands overlap so little that this average may be what gives it most of them, so they and the Sommerfeld coefficient are only rough.", "No lower state came from starting with parallel spins.", "It has no gap, as the valence and conduction bands overlap, by at least 0.10 eV.", "With spin–orbit coupling it has no gap, as the valence and conduction bands overlap by at least 0.09 eV. Without it there is none, as they overlap by at least 0.10 eV. The two overlaps come from different k-points, so a change in them needn't all be the coupling's.", "Its bands, in r²SCAN, touch or overlap only slightly, and that functional can close a real gap."]}, "run_times": {"relaxation_and_ground_state": ["The learned potential PET-MAD, first guess at the structure, which DFT may not use (4 atoms): 24 s on 4 vCPUs (AMD EPYC).", "r²SCAN single point, 4 runs (4 atoms): from 6 s (5×5×5 k-mesh, spin-polarised) to 7 s (8×8×8 k-mesh, spin-polarised, light settings) on 4 vCPUs (AMD EPYC), summing to 26 s.", "r²SCAN relaxation, 2 runs (4 atoms): 6 s (8×8×8 k-mesh, 5 steps) and 12 s (15×15×15 k-mesh, 2 steps) on 4 vCPUs (AMD EPYC).", "r²SCAN single point with band energies, 3 runs (4 atoms, 9×9×9 k-mesh): from 7 s (bands at 11 k-points) to 17 s (bands at 376 k-points) on 4 vCPUs (AMD EPYC), summing to 32 s.", "r²SCAN single point with density of states (4 atoms, 13×13×13 k-mesh): 9 s on 4 vCPUs (AMD EPYC).", "r²SCAN+SOC single point with density of states (4 atoms, 13×13×13 k-mesh): 10 s on 16 vCPUs (AMD EPYC).", "r²SCAN+SOC single point with band energies (4 atoms, 13×13×13 k-mesh, bands at 7 k-points): 18 s on 4 vCPUs (AMD EPYC).", "Together these used 11 vCPU-minutes."]}}